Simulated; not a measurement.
{"formula": "Cs3Bi2ScS6", "space_group": "C2/m", "property": "band gap", "method": {"name": "HSE06, without phonons or spin–orbit coupling, but for the values that name the coupling", "program": "dft", "known_error": "In our tests on 56 compounds of Tl, Pb or Bi, HSE06 without spin–orbit coupling missed the measured gap by 0.5 eV on average, and was usually too wide."}, "notes": ["The change that spin–orbit coupling makes to the gap is from HSE06 made self-consistent with it.", "In our tests on 16 gaps under 4 eV, HSE06 with the coupling was 0.2 eV narrower than measured on average, and it can be 1 eV narrower in an ionic crystal.", "Coordinates of k are in the reciprocal axes of the conventional cell."], "structure": {"cell": {"a": 7.05, "b": 12.204, "c": 8.309, "beta": 106.43}, "sites": [["Cs", "2a", 0, 0, 0], ["Cs", "4g", 0, 0.3279, 0], ["Bi", "4h", 0, 0.1663, 0.5], ["Sc", "2d", 0, 0.5, 0.5], ["S", "4i", 0.2496, 0, 0.686], ["S", "8j", 0.2173, 0.3437, 0.6834]], "relaxed_in": "r²SCAN+rVV10", "starting_structure": "a calculated one from the Alexandria database"}, "values": {"band_gap_eV": 2.49, "gap_type": "indirect, but nearly direct", "valence_top_at": "zone-boundary point k = (0, 1, 0.5)", "conduction_bottom_at": "zone-boundary point k = (0, 0, 0.5)", "least_direct_gap_eV": 2.5, "least_direct_gap_at": "zone-boundary point k = (0, 0, 0.5)", "band_gap_with_spin_orbit_eV": 1.95, "least_direct_gap_with_spin_orbit_eV": 1.97}, "ground_state": {"method": "r²SCAN+rVV10", "program": "dft", "energy_above_hull_meV_per_atom": 3, "band_gap_eV": 2.13, "band_gap_with_spin_orbit_eV": 1.62, "magnetic_order": "none"}, "run_times": {"this_property": ["HSE06 single point with band energies, 2 runs (12 atoms): 9 s (12 k-points, bands at 2 k-points) and 47 s (30 k-points, bands at 6 k-points) on 16 vCPUs.", "HSE06+SOC single point with band energies (12 atoms, 12 k-points, bands at 2 k-points): 40 s on 16 vCPUs (AMD EPYC).", "Together these used 26 vCPU-minutes."]}}